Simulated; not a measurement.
{"defect": "a dangling bond on Si, backed by two C and one N", "passivant": "F", "place": "0.7 Å into the 4H-SiC from interface 2, 4H-SiC(11-20) under nitrided SiO₂", "stack": "nitrided SiO₂ on 4H-SiC(11-20)", "series": ["one dangling bond's passivants (at H164, a dangling bond on Si, backed by two C and one N) in a stack of nitrided SiO₂ on 4H-SiC(11-20), by the passivant", "F on the dangling bonds in a stack of nitrided SiO₂ on 4H-SiC(11-20)"], "model": "The clean cell has 251 atoms and is 10.7 × 10.1 Å in the plane. It repeats 15 Å of 4H-SiC and 12 Å of amorphous SiO₂, with no vacuum. In the plane the 4H-SiC has r²SCAN's lattice constant (a = 3.078 Å). The film is one small, fully bonded network of about 2.3 g/cm³, which stands in for the glass. Each face has seven Si–O and one C–Si bonds to the film, with six threefold N atoms in place of C. The cell is one of 48 networks that were annealed by switching bonds under a model of springs, with four H atoms on chosen sorts of site. The learned potential PET-MAD relaxed the lowest, and r²SCAN chose among eight for a low energy, a clean gap, a small field in the channel and a usual density. The cell was aged until 47 anneals and pushes with PET-MAD proposed nothing that r²SCAN put 0.01 eV lower. r²SCAN then relaxed its atoms and its period. A real interface has many local structures, and this is only one.", "method": "Plane-wave PAW DFT in our DFT code, with waves that fade out about a cutoff of 510 eV and end at 561, the one k-point (¼, ¼, ¼) and 0.01 eV of Gaussian smearing. The meta-GGA r²SCAN and the screened hybrid HSE06 each relaxed all the atoms, at a fixed lattice. The learned potential PET-MAD, which knows no charge, relaxed 12 starts of the bare defect and 40 with the passivant, and proposed their forms. Rough neutral single points, and then the relaxed states' orbitals, suggested which charges could be stable with the Fermi level between about -1.6 and 4.7 eV on HSE06's scale below. No charge past ±4 was tried, nor past ±2 in a cell that differs from the clean one only by an O atom or an added H. r²SCAN relaxed the likeliest forms, and any that were built by rule, with the charge +1, 0 or −1 when bare and 0 with the passivant. In each charge that the passivated one held, it also relaxed any new form among the lowest two that another learned potential found from those forms and 32 or more distortions. For the passivated defect that search had two rounds, whose starts and forms are counted together, repeats included. The second had more and other distortions, and handed up to twice as many forms to r²SCAN. HSE06 relaxed the lowest of them, and further starts. Each charge's lowest state was then solved again with a free spin and a search for lower electronic states. A charge counts only if it stays at the defect, and its periodic images are removed by this study's own solution of Komsa and Pasquarello's model for layered dielectrics. The single points are only of the charges that HSE06 holds. So small a cell can't show a shallow level. A layer's band edges are calculated apart, in the same functional on a k-mesh, and lined up by the potential at its inner atoms. They are the bulk material's, and lack a thin layer's confinement, though a monolayer's are those of the lone sheet. A crystal's have r²SCAN's shift from spin–orbit coupling, which nothing else has, and a glass's lie in the tails of its bands. No energy has vibrations or temperature.", "known_errors": "Against 10 measured activation energies of H₂'s reaction with dangling bonds and of the H's loss, with zero-point terms, HSE06 was 0.35 eV off on average (16% of their size). That missed our marks, but beat predicting no change between like cases. The others' mean misses were: HISS 0.36 eV (17%), r²SCAN 0.39 eV (18%). At the Si and Ge of a channel, its barriers counted from H₂ in the gas were on average 0.33 eV too low (21%), and its energies to free an H atom 0.48 eV too high (18%). Some of the measured barriers count from H₂ dissolved in the oxide, which could move that first error by 0.1 eV (6%) either way. Those are all in Si, SiGe, SiC or SiO₂, and no other material's, passivant's or step's energy was checked. r²SCAN's anharmonic X–H stretches were on average 2.6% from 12 measured ones, some of them on free surfaces. That failed our check, as it did no better between like cases than predicting no change. Against 10 measured levels of dangling bonds at Si and SiC under SiO₂, HSE06 was 0.58 eV off on average (28% of the gap). That failed our check, as it did no better between like cases than predicting no change. On Si its +1/0 levels were on average 0.31 eV too low (28%), and its 0/−1 levels 0.13 eV too high (12%). On SiC those of a C adatom over a second-layer C, which may not be the measured centre, were 2.01 eV too high (62%). On the hollow site, which was tried afterwards, its +1/0 level was 0.43 eV too low (13%), and its 0/−1 level 0.92 eV too high (28%). Against 46 measured levels of main-group defects in bulk crystals, placed in the middle of such stacks' channels, HSE06 gave a value for 43, and was 0.13 eV off on average (7% of the gap). That missed our marks, but beat predicting no change between like cases. Against 24 measured levels of transition metals placed likewise, HSE06 was 0.18 eV off on average (13% of the gap). That passed our check. Against 9 measured levels in insulators, which are less surely assigned, HSE06 gave a value for 7, and was 0.54 eV off on average (8% of the insulator's calculated gap), mostly too low. That missed our marks, but beat predicting no change between like cases. Against 36 measured valence offsets at insulators, HSE06 was 0.73 eV off on average (36% of their size), mostly too low. That missed our marks, but beat predicting no change between like cases. HSE06's isotropic hyperfine couplings were a median of 22% from 9 measured ones. That missed our marks, but beat predicting no change between like cases. A 4×4 k-mesh moved r²SCAN's formation energies of seven defects by up to 0.03 eV (about 1%) in a stack on Si that is 12 Å wide, and a Si vacancy's by 0.18 eV (about 5%) in one of 11 Å. The search for forms had one round unless the method says two, and it can miss a lower one, above all in a glass. After one round, a harder search put some charge over 0.1 eV lower in r²SCAN in 18 of 70 random defects, by 0.55 eV on average (19% of those formation energies) and up to 1.3. After two, a third round did so in 8 of 50 others, by 0.47 eV on average (23% of those formation energies) and up to 1.0. A state with fewer than two unpaired electrons had our DFT code's light search for lower electronic states, and its standard one lowered none of 180 such states. In 139 defects, VASP's r²SCAN levels on the same structures differed by 0.02 eV on average (0.8% of the first layer's HSE06 gap). In 73 cases drawn at random, a wider search from another seed found a passivated form over 0.1 eV lower in r²SCAN for 21, by up to 3.44 eV (74% of its binding energy). In 69 cases, VASP's r²SCAN binding energy on the same structures differed by 0.03 eV on average (0.5%).", "notes": ["The stack was built round an H atom at this site, so a larger passivant may have less room than one that was there as the insulator grew.", "In each charge the search preferred forms in which the passivant stays as a cap on that atom. One with other bonds can be lower.", "The lone interstitial: In HSE06's charge +1 it brings the new bonds Si75–F252 and C94–F252. In HSE06's charge −1 it brings the new bonds Si75–F252, Si81–F252 and Si107–F252.", "With the passivant: No other charge was run, as no form had an orbital at the defect that could take one in that range. This cell can't show a shallow level."], "conventions": "Edges, levels and orbitals count from each functional's own valence edge of 4H-SiC, where that layer comes nearest to the bare defect, though a lone interstitial inside that layer counts from the edge at its own place. A built-in field makes that edge vary with depth, which moves any energy that changes the charge. A binding energy is what it takes to remove the passivant, and a reaction energy is negative where passivation gives energy off. An energy at an edge or at mid-gap has the Fermi level there in 4H-SiC, and each defect in its lowest held charge. Atoms keep their numbers in the clean stack, added ones follow those, and z runs across the layers. Each near atom is at its periodic image nearest the defect, so a bond may cross the cell's edge. An IAO charge is an atom's charge in our DFT code's intrinsic atomic orbitals.", "band_edges_eV": {"HSE06": {"4H-SiC": {"valence": 0.0, "conduction": 3.13}, "amorphous SiO₂": {"valence": -2.6, "conduction": 4.88}}, "HISS": {"4H-SiC": {"valence": 0.0, "conduction": 3.67}, "amorphous SiO₂": {"valence": -2.97, "conduction": 5.57}}, "TASK": {"4H-SiC": {"valence": 0.0, "conduction": 2.96}, "amorphous SiO₂": {"valence": -2.42, "conduction": 6.07}}, "r²SCAN": {"4H-SiC": {"valence": 0.0, "conduction": 2.6}, "amorphous SiO₂": {"valence": -2.16, "conduction": 4.2}}, "G₀W₀ from HSE06, in the bulk crystal, on HSE06's scale, with no like correction to the defect's levels": {"known_error": "G₀W₀'s edges aren't shown to be better than the hybrids'. It has no vertex terms or vibrations, its gap of Si is 1.41 eV, or 26% over the 1.12 measured at room temperature, and a start from r²SCAN made seven crystals' gaps 6 to 15% narrower.", "4H-SiC": {"valence": -0.68, "conduction": 3.01}}}, "binding_energy_eV": {"against a free F atom": {"with both in charge 0": {"HSE06": 6.47, "HISS": 6.62, "r²SCAN": 6.65}, "at the valence edge": {"HSE06": 5.06, "HISS": 4.96, "r²SCAN": 5.72}, "at mid-gap": {"HSE06": 6.47, "HISS": 6.62, "r²SCAN": 6.65}, "at the conduction edge": {"HSE06": 6.1, "HISS": 6.17, "r²SCAN": 6.43}}, "against interstitial F, as found at one place 6.8 Å into the 4H-SiC": {"at the valence edge, where HSE06 gives that the charge +1": {"HSE06": 5.18, "r²SCAN": 6.02}, "at mid-gap, where HSE06 gives that the charge −1": {"HSE06": 6.92, "r²SCAN": 6.73}, "at the conduction edge, where HSE06 gives that the charge −1": {"HSE06": 4.99, "r²SCAN": 5.2}}}, "reaction_energy_at_mid-gap_eV": {"exchanging atoms with F₂ molecules": {"HSE06": -5.69, "HISS": -5.97, "r²SCAN": -5.8}, "from HF, giving off 1/2 H₂": {"HSE06": -2.79, "HISS": -2.93, "r²SCAN": -2.98}}, "effect on the gap of 4H-SiC": {"bare, it has a deep level in the gap; with the passivant, it is neutral across the gap": ["HSE06", "HISS", "r²SCAN"]}, "lowest_held_charges_as_the_Fermi_level_rises_through_that_gap": {"bare": {"HSE06": ["+1", "0", "−1"], "HISS": ["+1", "0", "−1"], "TASK": ["+1", "0", "−1"], "r²SCAN": ["+1", "0", "−1"]}, "passivated": {"HSE06": ["0"], "HISS": ["0"], "r²SCAN": ["0"]}}, "charge_transition_levels_eV": {"bare": {"+1/0": {"HSE06": 1.41, "HISS": 1.66, "TASK": 1.07, "r²SCAN": 0.93}, "0/−1": {"HSE06": 2.77, "HISS": 3.23, "TASK": 2.63, "r²SCAN": 2.37}}, "passivated": "No deep level was found."}, "agreement_of_the_functionals": {"spread_of_the_binding_energy_at_mid-gap": "0.18 eV, or 3% of HSE06's binding energy", "all_give_the_reaction_with_the_elements_one_sign": true, "all_give_one_effect_on_the_gap": true}, "bare_at_mid-gap_in_HSE06": [{"charge": "0", "net_spin_moment_mu_B": 1, "atoms": [{"atom": "Si1", "bonds_angstrom": {"N2": 1.78, "C20": 1.91, "C8": 1.935}, "bond_angles_degrees": [106.2, 108.5, 115.8], "iao_charge": 0.86, "iao_charge_in_the_clean_stack": 1.02}], "largest_move_of_a_host_atom_angstrom": {"within 5 Å": 0.01, "beyond": 0.01}, "hirshfeld_spins": {"Si1": 0.6}, "hyperfine_couplings_MHz": [{"atom": "Si1", "isotope": "Si-29", "isotropic": -722.8, "principal_values": [-861.8, -653.7, -652.9]}, {"atom": "C20", "isotope": "C-13", "isotropic": 35.4, "principal_values": [29.4, 29.8, 47.1]}, {"atom": "C8", "isotope": "C-13", "isotropic": 34.1, "principal_values": [28.0, 28.3, 46.1]}, {"atom": "Si21", "isotope": "Si-29", "isotropic": -26.0, "principal_values": [-31.3, -23.6, -23.0]}], "localised_orbitals": [{"eV": 0.82, "spin": "up", "filling": 1.0, "share_on_the_near_atoms": 0.86, "largest_shares": {"Si1": 0.5, "C20": 0.09, "C8": 0.08}}, {"eV": 3.35, "spin": "down", "filling": 0.0, "share_on_the_near_atoms": 0.79, "largest_shares": {"Si1": 0.46}}], "included_correction_for_periodic_images_eV": 0.0}], "passivated_in_HSE06": [{"charge": "0", "net_spin_moment_mu_B": 0, "atoms": [{"atom": "F252", "bonds_angstrom": {"Si1": 1.586}, "iao_charge": -0.53}, {"atom": "Si1", "bonds_angstrom": {"F252": 1.586, "N2": 1.757, "C20": 1.88, "C8": 1.905}, "bond_angles_degrees": [105.5, 107.4, 107.6, 109.4, 109.9, 116.6], "iao_charge": 1.44, "iao_charge_in_the_clean_stack": 1.02}], "new_bonds_angstrom": {"Si1–F252": 1.59}, "largest_move_of_a_host_atom_angstrom": {"within 5 Å": 0.06, "beyond": 0.03}, "included_correction_for_periodic_images_eV": 0.0, "near_atoms_angstrom": {"Si1": [0.41, 0.17, 0.66], "F252": [-0.41, -0.17, -0.66], "N2": [0.31, 1.91, 0.83], "C20": [-0.52, -0.59, 2.11], "C8": [2.15, -0.58, 0.54], "Si11": [-1.28, 2.67, 0.65], "Si29": [-2.32, 0.06, 2.15], "O210": [-1.9, 2.39, -0.82], "O245": [0.93, -1.71, -2.62], "Si19": [-0.49, -2.48, 2.15], "N6": [0.44, -3.2, 0.83], "O229": [0.46, 0.78, -3.21], "Si7": [2.07, -2.55, 0.57], "Si176": [3.27, 0.24, -0.78], "O207": [-2.29, -2.45, -0.63], "Si17": [1.26, 2.56, 2.18], "Si177": [1.58, -0.37, -3.23], "Si33": [0.36, 0.03, 3.7], "Si21": [3.02, 0.03, 2.18]}}], "run_times": ["r²SCAN relaxation in our DFT code, 20 runs (250 to 252 atoms): 35 to 497 s each on 16 vCPUs (AMD EPYC, Intel Xeon, Intel Xeon 6975P-C).", "search of the defect's forms with the learned potential PET-MAD, 5 runs (250 to 252 atoms): 265 to 539 s each on 16 vCPUs (AMD EPYC, Intel Xeon).", "r²SCAN single point with a search for lower states in our DFT code, 8 runs (250 to 252 atoms): 76 to 328 s each on 16 vCPUs (AMD EPYC, Intel Xeon).", "r²SCAN rough single points on the proposed forms in our DFT code, 9 runs (250 to 252 atoms): 35 to 132 s each on 16 vCPUs (AMD EPYC, Intel Xeon).", "HSE06 relaxation in our DFT code, 5 runs (251 to 252 atoms): 165 to 1,372 s each on 16 vCPUs (AMD EPYC, Intel Xeon).", "HSE06 single point with a search for lower states in our DFT code, 4 runs (250 to 251 atoms): 25 to 39 s each on one H200.", "HSE06 relaxation in our DFT code, 3 runs (250 atoms): 13 to 22 s each on one H200.", "HISS single point with a search for lower states in our DFT code, 4 runs (250 to 251 atoms): 39 to 83 s each on one H200.", "TASK single point with a search for lower states in our DFT code, 4 runs (250 to 251 atoms): 71 to 154 s each on 16 vCPUs (AMD EPYC).", "relaxations with a learned potential, and not DFT, 8 runs (251 to 252 atoms): 6 to 17 s each on one shared H100.", "HSE06 single point with a search for lower states in our DFT code (251 atoms): 1,055 s on 16 vCPUs (Intel Xeon).", "HISS single point with a search for lower states in our DFT code (251 atoms): 780 s on 16 vCPUs (AMD EPYC).", "r²SCAN relaxation in our DFT code, 2 runs (252 atoms): 10 s each on one H100.", "r²SCAN single point with a search for lower states in our DFT code (252 atoms): 10 s on one H100.", "HSE06 single point with a search for lower states in our DFT code, 3 runs (252 atoms): 27 to 37 s each on one H100."]}